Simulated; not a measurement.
{"fragment": "TaCp(CO)3", "formula": "TaC8H5O3", "abbreviations": {"Cp": "cyclopentadienyl, C5H5"}, "face": "Al₃Ta(110)", "about": "Part of a network of reactions for the thermal atomic layer deposition of Al3Ta on itself. The slab was cut from the crystal at rev-vdW-DF2's lattice (a = 3.846, c = 8.550 Å), and is 8.1 Å thick, with its lowest 57% of atoms held and Al outermost. In rev-vdW-DF2 it had the lowest surface energy of 23 endings of 9 low-index faces that aren't polar, each in its smallest cell, at chemical potentials midway between those of the film's equilibria with its two neighbouring solids. In rev-vdW-DF2's tests of this slab with Cl, CO and an adatom, a finer k-mesh than the energies' moved an energy of adsorption by up to 0.01 eV (0.7%), a wider cell (where the site was the same) by 0.01 eV (0.6%), and more held layers by 0.04 eV (2.3%), where the percentages are of those energies' mean size.", "method": "Plane-wave PAW DFT. rev-vdW-DF2 made the structures and vibrations, from starts that learned potentials proposed, and r²SCAN+rVV10, optB88-vdW and RPBE are single points on those structures. optB88-vdW is close kin to rev-vdW-DF2, so their agreement shows little, and RPBE has no dispersion, so it binds large fragments too weakly. A star marks what is adsorbed. Each fragment is alone in its cell on a clean face, where a film that grows is crowded and rough. Energies are electronic, with no zero-point energy unless they say so. The slab is Al88Ta24, with its lowest 64 atoms held, in a cell of 1.86 nm² by 27.5 Å, with a dipole correction. Its k-mesh is 2×2 shifted for structures and 3×3 shifted for energies, which are extrapolated from a Gaussian smearing of 0.2 eV. Each energy had a search for lower electronic states. rev-vdW-DF2's also tested for a magnet, and the other methods have spin only where it found one. Free molecules and solids were relaxed in rev-vdW-DF2 too, in cells and meshes of their own, and each method has one cutoff for them and the slab. Atoms count as bonded within 1.22 times the sum of their covalent radii plus 0.1 Å, and hollows of different stacking aren't told apart. Wavenumbers are with the slab held still, so by the reduced mass the stretch of a bond to one of its atoms is too low, by up to about half where that atom is much the lighter.", "search": "The learned potential PET-MAD relaxed 112 starts, which were made by docking it at random sites. It then tried 96 changes to the lowest. Another learned potential relaxed 144 more starts. DFT relaxed 4 of the proposed structures.", "known_errors": ["Against 9 binding energies of H, O and small molecules on Ru, Rh and Ir, derived from measurements, the mean absolute error was 0.33 eV (29% of the mean size) in rev-vdW-DF2, 0.49 (43%) in r²SCAN+rVV10, 0.33 (29%) in optB88-vdW and 0.29 (25%) in RPBE. In rev-vdW-DF2, all of them were too strong. RPBE's error is mostly that of NH₃ and two alkanes, which it binds too weakly or not at all. In rev-vdW-DF2, 7 differences between them of over 0.2 eV (0.61 on average) were 25% off, and 100% had the right sign. So rev-vdW-DF2 missed our pass mark (0.2 eV and 25%, with differences under 50% off and 85% right in sign). Trends between faces are barely tested. No measured case had a halogen, a precursor or a large ligand, or was on Mo or a compound.", "In all 26 whole reactions that were checked against tabulated enthalpies (of metal halides, carbonyls and RuO₄), all four methods put the way from the gaseous precursor to the film too far uphill, by a mean 1.6 to 1.9 eV a molecule (47% to 57% of the mean size). Their spread doesn't show this error, and how it's shared among the steps is unknown.", "A random 75 early fragments were searched again, about three times as hard and from another seed. In rev-vdW-DF2 that found a state over 0.1 eV lower (3% of a mean formation energy) in 6 of them, by at most 0.8 eV. The larger ones among them had had about 50 to 65 starts on PET-MAD, where later ones have 112."], "first_starts_that_became_something_else_on_PET-MAD": {"TaCpC(CO)2* + O*": 21, "Ta(OCCO)Cp(CO)*": 4, "Ta(CCO)Cp(CO)* + O*": 3, "Ta(CO)3* + (Cp)*": 2, "others": 8}, "formation_energy_eV": {"reaction": "Ta(solid) + 8 CH4(g) + 3 H2O(g) → TaCp(CO)3* + 16.5 H2(g)", "rev-vdW-DF2": 9.23, "r²SCAN+rVV10": 10.65, "optB88-vdW": 8.82, "RPBE": 11.76, "range": "2.94 eV, 29% of their mean size (1.83 eV without RPBE)", "signs": "agree"}, "in_rev-vdW-DF2": {"bonded": "Ta to 2 Al and 1 Ta; C to 1 Al; C to 2 Al and 1 Ta; O to 2 Al", "bonds_to_the_slab_Å": {"Ta1–Al(s)": [2.75, 2.87], "Ta1–Ta(s)": [3.43], "C14–Al(s)": [2.52], "C16–Ta(s)": [2.11], "C16–Al(s)": [2.2, 2.31], "O17–Al(s)": [1.91, 1.94]}, "own_bonds_Å": {"Ta1–C2": 2.41, "Ta1–C4": 2.38, "C2–C4": 1.43, "Ta1–C6": 2.39, "C4–C6": 1.43, "Ta1–C8": 2.45, "C6–C8": 1.42, "Ta1–C10": 2.46, "C2–C10": 1.43, "C8–C10": 1.42, "Ta1–C12": 2.05, "C12–O13": 1.17, "Ta1–C14": 2.07, "C14–O15": 1.18, "Ta1–C16": 2.17, "C16–O17": 1.45}, "bader_charge_e": -2.32, "bader_charges_e": {"Ta1": 1.39, "C2": -0.14, "C4": -0.14, "C6": -0.14, "C8": -0.13, "C10": -0.16, "C12": 0.66, "O13": -1.14, "C14": 0.45, "O15": -1.14, "C16": -0.78, "O17": -1.36}, "work_function_eV": {"clean": 4.01, "with_it": 3.99}, "d_band_centre_of_the_bonded_atoms_when_clean_eV": 0.47, "largest_move_of_a_slab_atom_Å": 0.19, "wavenumbers_cm-1": "35 42 47 64 71 85 95 114 117 133 278 301 307 328 342 361 382 392 417 435 452 471 489 599 601 608 789 797 813 825 830 845 878 897 997 1000 1046 1050 1110 1243 1350 1353 1413 1416 1809 1883 3111 3135 3142 3147 3157", "poses_and_their_eV_above_it_on_the_structures_mesh": [["Ta to 2 Al and 1 Ta; C to 1 Al; C to 2 Al and 1 Ta; O to 2 Al", 0.0], ["Ta to 2 Al and 1 Ta; C to 2 Al and 1 Ta; O to 2 Al; C to 1 Al", 0.0], ["Ta to 2 Al and 1 Ta; C to 2 Al and 1 Ta; O to 2 Al; C to 1 Al; O to 1 Al", 0.05], ["Ta to 2 Al and 1 Ta; C to 1 Al; O to 1 Al; C to 2 Al and 1 Ta; O to 2 Al", 0.05]], "structure_Å": "Ta1 0.00 0.00 2.17; C2 1.80 -0.58 3.65; H3 2.75 -0.05 3.60; C4 0.67 -0.22 4.44; H5 0.60 0.64 5.10; C6 -0.35 -1.19 4.21; H7 -1.34 -1.20 4.67; C8 0.16 -2.16 3.31; H9 -0.37 -3.04 2.96; C10 1.49 -1.79 2.96; H11 2.15 -2.35 2.30; C12 -1.68 1.06 2.67; O13 -2.62 1.62 3.09; C14 0.86 1.88 2.21; O15 1.42 2.89 2.47; C16 -1.30 -1.15 0.86; O17 -2.08 -2.28 1.31; Ta(s) -0.75 -0.66 -1.11; Al(s) -0.54 1.93 0.11; Al(s) 1.78 0.24 0.08; Al(s) -1.01 -3.29 0.04; Al(s) -3.31 -1.53 0.07"}, "run_times": ["a search for a fragment's poses with the learned potential PET-MAD (129 atoms): 1,250 s on 16 vCPUs (Intel Xeon).", "relaxations with a learned potential, and not DFT (129 atoms): 14 s on one shared H100.", "rev-vdW-DF2 relaxation of a slab, 5 runs (112 to 129 atoms): 74 to 1,928 s each on 16 vCPUs (AMD EPYC, Intel Xeon).", "rev-vdW-DF2 single point on a slab, with a search for lower electronic states, 3 runs (112 to 129 atoms): 42 to 577 s each on 16 vCPUs (AMD EPYC).", "r²SCAN+rVV10 single point on a slab, with a search for lower electronic states, 2 runs (112 to 129 atoms): 257 to 476 s each on 16 vCPUs (AMD EPYC, Intel Xeon).", "optB88-vdW single point on a slab, with a search for lower electronic states, 2 runs (112 to 129 atoms): 96 to 103 s each on 16 vCPUs (AMD EPYC).", "RPBE single point on a slab, with a search for lower electronic states, 2 runs (112 to 129 atoms): 75 to 89 s each on 16 vCPUs (AMD EPYC, Intel Xeon).", "a run of the DFT code that needed more memory (129 atoms): 527 s on 16 vCPUs (Intel Xeon).", "rev-vdW-DF2 single point on a slab, with a search for lower electronic states (129 atoms): 195 s on 32 vCPUs (AMD EPYC).", "rev-vdW-DF2 force constants of an adsorbate by finite differences in the DFT code, 3 runs (129 atoms): 860 to 2,922 s each on 16 vCPUs (AMD EPYC, Intel Xeon)."]}